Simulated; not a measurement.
{"formula": "KOsO4", "space_group": "I4_1/a", "property": "refractive index and optical absorption", "method": {"name": "r²SCAN by independent particles, moved to HSE06's gap, without excitons, local fields, phonons or spin–orbit coupling", "program": "dft", "known_error": "We have no test on magnets, and in our tests on 54 other crystals with direct gaps over 1.2 eV, it missed the refractive index measured below the gap by 3% on average."}, "notes": ["Spin–orbit coupling, which is left out, may change the gap and this spectrum.", "The onsets share the error of HSE06's gap. We have no test on such magnets, and in our tests on 44 magnetic insulators of 3d metals HSE06 missed the measured gap by 0.7 eV on average.", "Coordinates of k are in the reciprocal axes of the conventional cell.", "The remaining notes are on the crystal's structure and ground state.", "r²SCAN can choose the wrong magnetic order, or give one to a crystal that really has none."], "caution": "Some of these results are doubtful; see the notes after them.", "values": {"refractive_index_at_long_wavelengths": 1.94, "electronic_permittivity": 3.75, "refractive_index_at_589_nm": 1.95, "refractive_index_at_589_nm_by_polarisation": {"across c": 1.9, "along c": 2.04}, "birefringence_at_long_wavelengths": 0.056, "birefringence_at_589_nm": 0.143, "abbe_number": null, "onset_of_direct_absorption_at_1_per_μm_eV": 1.95, "onset_above_band_gap_eV": 0.16, "onset_of_direct_absorption_at_10_per_μm_eV": 2.5, "direct_absorption_at_589_nm_per_μm": 0.054, "efficiency_of_an_ideal_solar_cell_0.5_μm_thick_by_direct_absorption_percent": 8.9}, "structure": {"origin_choice": 2, "cell": {"a": 5.718, "c": 12.458}, "sites": [["K", "4a", 0, 0.25, 0.125], ["Os", "4b", 0, 0.25, 0.625], ["O", "16f", 0.1315, 0.0244, 0.697]], "relaxed_in": "r²SCAN", "starting_structure": "a calculated one, made by putting other elements into a structure from the Materials Project or the Crystallography Open Database and relaxing it with the learned potential PET-OMat"}, "ground_state": {"method": "r²SCAN", "program": "dft", "energy_above_hull_meV_per_atom": 0, "magnetic_order": "antiferromagnetic"}, "notes_on_the_results": {"notes": ["Every transition is moved up by 1.28 eV, which makes the least direct gap 1.95 eV, as in HSE06. The band gap in HSE06 is 1.79 eV, and without phonons nothing is absorbed between the two.", "The transition across r²SCAN's least direct gap, at a point near k = (0.2, 0.03, 0.94), is forbidden or nearly so: its Kane energy 2|p|²/m is under 0.01 eV. No transition at that point up to 3.0 eV higher has a mean Kane energy of 1 eV.", "Up to 9 eV, the mean ε₂, smoothed by 0.1 eV, has 7 peaks, of which the lowest in energy and the most prominent are 1.6 at 2.5 eV, 7.0 at 5.5 eV, 3.5 at 7.1 eV and 4.9 at 8.2 eV.", "Light of 589 nm lies above the direct gap, so the index there is the real part of a complex one, which we haven't tested and which can change fast with the wavelength. The mean index doesn't rise from 656 nm to 486, where it is 2.15 and 2.08, so it has no Abbe number.", "Sunlight (AM1.5G) offers 20.0 mA/cm² above the band gap of 1.79 eV, of which a film 500 nm thick on a mirror, with no reflection at its front, absorbs 6.6 by direct transitions. With only the radiative loss of a perfect absorber with that gap, a film's efficiency would be 8.9%. That is as uncertain as the absorption near the edge.", "The shift exceeds the gap that it corrects, so the strength of the absorption near the edge is uncertain. Where that absorption is strong, the index is uncertain too, even at long wavelengths. In a magnet one shift for all transitions is crude, and those within an ion's own shell, which colour many such crystals, are missing. If p, d or f levels of Os form a band edge, spin–orbit coupling mixes them, which can brighten a weak or forbidden transition, though not one that parity forbids.", "HSE06 can hold up moments and open a false gap in a compound of a 4d or 5d metal that is really a metal, as many ruthenates and molybdates are.", "The remaining notes are on the crystal's structure and ground state.", "Where a spin is spread over several atoms, as here, the gap in r²SCAN was typically about half of HSE06's in our tests."]}, "run_times": {"this_property": ["HSE06 single point with band energies (12 atoms, 32 k-points, bands at 5 k-points, spin-polarised): 32 s on 16 vCPUs (Intel Xeon).", "r²SCAN single point with independent-particle optics (12 atoms, 200 k-points, 100-point k-mesh for the optics, 101 bands, k·p interpolation between the k-points, spin-polarised): 97 s on 4 vCPUs (AMD EPYC).", "r²SCAN single point with independent-particle optics (12 atoms, 200 k-points, 1 k-point for the optics, 27 empty bands, spin-polarised): 32 s on 16 vCPUs (AMD EPYC).", "Together these used 24 vCPU-minutes."]}}